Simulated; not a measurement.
{"formula": "Cu2(OH)3Cl", "space_group": "P2_1/m", "property": "band gap", "method": {"name": "HSE06, without phonons or spin–orbit coupling", "program": "dft", "known_error": "In our tests on nine magnetic oxides of copper, HSE06's gap was always wider than the measured one, by 1.4 eV on average."}, "notes": ["Whether the gap is direct is judged in the zone of the magnetic cell, which is twice as large as the crystal's primitive cell and folds its bands.", "Excitations within a partly filled d shell can absorb light far below this gap.", "The remaining notes are on the crystal's structure and ground state.", "r²SCAN+rVV10 can choose the wrong magnetic order, or give one to a crystal that really has none."], "caution": "The crystal's structure or ground state is in some doubt; see the notes after the results.", "values": {"band_gap_eV": 3.54, "gap_type": "indirect", "least_direct_gap_eV": 3.79, "sizes_of_the_largest_moments_within_atomic_spheres_μB": {"Cu": 0.78}}, "structure": {"cell": {"a": 5.674, "b": 6.053, "c": 5.606, "beta": 93.36}, "sites": [["Cu", "2a", 0, 0, 0], ["Cu", "2e", 0.0134, 0.25, 0.4974], ["O", "2e", 0.8264, 0.25, 0.8759], ["O", "4f", 0.1428, 0.5056, 0.6843], ["H", "2e", 0.6671, 0.25, 0.9309], ["H", "4f", 0.3132, 0.5314, 0.6999], ["Cl", "2e", 0.3765, 0.25, 0.2103]], "relaxed_in": "r²SCAN+rVV10", "starting_structure": "a calculated one from the Materials Project"}, "ground_state": {"method": "r²SCAN+rVV10", "program": "dft", "energy_above_hull_meV_per_atom": 6, "band_gap_eV": 1.05, "magnetic_order": "antiferromagnetic"}, "notes_on_the_results": {"notes": ["The remaining notes are on the crystal's structure and ground state.", "The crystal lies 6 meV per atom above another structure of this formula, one from the Materials Project in space group P2_1/c."]}, "run_times": {"this_property": ["HSE06 single point with band energies (36 atoms, 24 k-points, bands at 5 k-points, spin-polarised): 99 s on 16 vCPUs (AMD EPYC)."]}}